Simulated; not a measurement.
{"formula": "Ti3Fe4Zn", "space_group": "P4/mmm", "property": "magnetic ground state among collinear orders", "method": {"name": "r²SCAN", "program": "dft", "known_error": "On metals of V to Ni other than oxides and halides in our tests, it told rightly whether a magnet has a net moment or is an antiferromagnet in 82 of 96, made strong magnets' net moments 14% too large on average, and gave moments to 13 of 22 that have no magnetic order. Its competing phases and elements may have used any of our builds. Put on one zero, their energies agreed within 0.13 meV per atom in nine of ten, but about one magnetic run in fifty ended in another state."}, "notes": ["The moments are spins alone, and a site's is that within a sphere whose radius is about 0.4 of its atom's shortest bond.", "A label such as Ti1 counts that element's sites, in the structure's order.", "Moments that are too large can reverse the polarisation's sign, as they do in iron.", "r²SCAN puts the magnetic metals Cr, Fe and Co too low in energy beside many of their compounds, so one that has been made can seem unstable, most of all where that element is among its competing phases.", "In our tests r²SCAN made most magnetic metals' net moments too large, a few by over half. A weak moment can be several times too large, and even a large one may not be real."], "caution": "Some of these results are doubtful; see the notes after them.", "values": {"magnetic_order": "ferrimagnetic", "kind_of_order_is_decided_in_this_method": true, "net_moment_μB_per_formula_unit": 4.68, "magnetisation_T": 0.51, "site_moments_μB": {"Ti1": -0.93, "Ti2": -0.94, "Fe1": 2.07, "Fe2": 2.55, "Zn": -0.08}, "spin_polarisation_at_fermi_level_percent": -4, "list_of_orders": [{"order": "the ground state's order (spins opposed in all of the Fe2–Ti2 pairs at 2.60 Å, all of the Fe1–Ti2 pairs at 2.61 Å, all of the Fe1–Ti1 pairs at 2.62 Å, none of the Fe2–Fe2 pairs at 2.75 Å and none of the Fe1–Fe2 pairs at 2.94 Å)", "energy_meV_per_magnetic_atom": 0}, {"order": "spins opposed in all of the Fe2–Ti2 pairs at 2.60 Å, all of the Fe1–Ti2 pairs at 2.61 Å, all of the Fe1–Ti1 pairs at 2.62 Å, all of the Fe2–Fe2 pairs at 2.75 Å and none of the Fe1–Fe2 pairs at 2.94 Å", "energy_meV_per_magnetic_atom": 10.5}, {"order": "spins opposed in all of the Fe2–Ti2 pairs at 2.60 Å, all of the Fe1–Ti2 pairs at 2.61 Å, all of the Fe2–Fe2 pairs at 2.75 Å and none of the Fe1–Fe2 pairs at 2.94 Å (0.8 μB on only 2/3 of the Ti)", "energy_meV_per_magnetic_atom": 48}]}, "structure": {"cell": {"a": 3.045, "c": 11.619}, "sites": [["Ti", "1a", 0, 0, 0], ["Ti", "2g", 0, 0, 0.2556], ["Fe", "2h", 0.5, 0.5, 0.1287], ["Fe", "2h", 0.5, 0.5, 0.3818], ["Zn", "1b", 0, 0, 0.5]], "relaxed_in": "r²SCAN", "starting_structure": "a calculated one from the Alexandria database"}, "ground_state": {"method": "r²SCAN", "program": "dft", "energy_above_hull_meV_per_atom": 116}, "notes_on_the_results": {"notes": ["By their coarse meshes of k-points, the list's energies can be several meV off.", "The polarisation is averaged over about 0.1 eV, and is negative since it favours the minority spin.", "This is the lowest state found from 60 collinear starts. The list's distances and energies, per Fe, are from rougher runs with fewer k-points, on the structure relaxed from parallel spins. Some spins of a parallel start turned over by themselves, so there is no relaxed parallel state to compare with. The list leaves out further states, from +50 up."]}}